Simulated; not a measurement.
{"formula": "BaMnAgAs2", "space_group": "I-4m2", "property": "magnetic ground state among collinear orders", "method": {"name": "r²SCAN", "program": "dft", "known_error": "On metals of V to Ni other than oxides and halides in our tests, it told rightly whether a magnet has a net moment or is an antiferromagnet in 82 of 96, made strong magnets' net moments 14% too large on average, and gave moments to 13 of 22 that have no magnetic order. Its competing phases and elements may have used any of our builds. Put on one zero, their energies agreed within 0.13 meV per atom in nine of ten, but about one magnetic run in fifty ended in another state."}, "notes": ["The moments are spins alone, and a site's is that within a sphere whose radius is about 0.4 of its atom's shortest bond.", "The polarisation is averaged over about 0.1 eV.", "r²SCAN can give a metal moments that are too large, or that the real one lacks, and can choose the wrong order."], "caution": "Some of these results are doubtful; see the notes after them.", "structure": {"cell": {"a": 4.28, "c": 13.004}, "sites": [["Ba", "2a", 0, 0, 0], ["Mn", "2c", 0, 0.5, 0.25], ["Ag", "2d", 0, 0.5, 0.75], ["As", "4e", 0, 0, 0.3655]], "relaxed_in": "r²SCAN", "starting_structure": "a calculated one from the Open Quantum Materials Database"}, "values": {"magnetic_order": "ferromagnetic", "kind_of_order_is_decided_in_this_method": true, "net_moment_μB_per_formula_unit": 4.0, "magnetisation_T": 0.39, "site_moments_μB": {"Mn": 4.04, "As": -0.13}, "spin_polarisation_at_fermi_level_percent": 99, "whole_band_gap_of_the_insulating_spin_eV": 0.73, "list_of_orders": [{"order": "parallel spins", "energy_meV_per_magnetic_atom": 0}, {"order": "spins opposed in none of the Mn–Mn pairs at 4.28 Å and half at 7.17 Å", "energy_meV_per_magnetic_atom": 38}, {"order": "spins opposed in none of the Mn–Mn pairs at 4.28 Å and all at 7.17 Å", "energy_meV_per_magnetic_atom": 77}, {"order": "spins opposed in half of the Mn–Mn pairs at 4.28 Å and half at 7.17 Å", "energy_meV_per_magnetic_atom": 82}, {"order": "spins opposed in all of the Mn–Mn pairs at 4.28 Å and half at 7.17 Å", "energy_meV_per_magnetic_atom": 144}]}, "ground_state": {"method": "r²SCAN", "program": "dft", "energy_above_hull_meV_per_atom": 60}, "notes_on_the_results": {"notes": ["By their coarse meshes of k-points, the list's energies can be several meV off.", "This is the lowest state found from five collinear starts. The list's distances and energies, per Mn, are from rougher runs with fewer k-points, on the structure relaxed from parallel spins. With the two compared states relaxed and with the full k-points, the best other state of short period (spins opposed in none of the pairs at 4.28 Å and all at 7.17 Å) lies 75 meV per Mn higher. An order that turns over less often, as with two layers up and two down, or unevenly, as with one spin in four, lies closer to parallel spins, at +38 meV per Mn in the rougher runs, but isn't counted as the best other state.", "It is a half-metal, with its gap in the minority spin."]}}